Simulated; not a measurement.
{"formula": "La2MnVO6", "space_group": "P2_1/c", "property": "effective masses", "method": {"name": "r²SCAN+U without spin–orbit coupling or phonons, as the bare bands' conductivity masses, averaged over each edge's carriers at 300 K", "program": "The DFT code and BoltzTraP2 26.3.1", "known_error": "We have no test on magnets, whose masses depend strongly on the functional and the U."}, "notes": ["A carrier's mass is the harmonic mean over directions.", "The distance to the next band is the least at one k-point, among the states within 0.1 eV of the edge.", "A density-of-states mass is that of one band with both spins which would hold as many carriers.", "The moments are held in their order, which a real crystal may have lost at 300 K. Another order, even of nearly the same energy, can halve or double a heavy mass.", "These masses can depend strongly on the U, and with the same U two codes differed by a quarter in one of our tests. Real carriers in such a crystal may hop as small polarons, which are left out.", "Coordinates of k are in the reciprocal axes of the conventional cell.", "The remaining notes are on the crystal's structure and ground state.", "In our tests on oxides, the gap in r²SCAN with a U missed measured ones by 0.5 eV on average, and was about as often too wide as too narrow.", "r²SCAN+U can choose the wrong magnetic order, or give one to a crystal that really has none."], "caution": "Some of these results are doubtful; see the notes after them.", "values": {"electron_mass_mₑ": 2.0, "electron_masses_by_direction_mₑ": {"along b": 1.4, "at 27° from the normal to the ab plane": 1.5, "at 27° from a": 14}, "electron_density_of_states_mass_mₑ": 1.5, "effective_density_of_conduction_states_at_300_K_per_cm3": 4.5e+19, "conduction_bottom_at": "zone-boundary point k = (0.5, 0, 0)", "distance_to_the_next_conduction_band_of_its_spin_eV": 0.01, "distance_to_the_conduction_bottom_of_the_other_spin_eV": 0.81, "hole_mass_mₑ": 1.0, "hole_masses_by_direction_mₑ": {"at 6° from the normal to the ab plane": 0.9, "along b": 1.1, "at 6° from a": 1.1}, "hole_density_of_states_mass_mₑ": 1.0, "effective_density_of_valence_states_at_300_K_per_cm3": 2.7e+19, "valence_top_at": "zone-boundary point k = (0.5, 0, 0)", "distance_to_the_next_valence_band_of_its_spin_eV": 0.01, "distance_to_the_valence_top_of_the_other_spin_eV": 2.11}, "structure": {"cell": {"a": 5.586, "b": 5.614, "c": 9.73, "beta": 125.02}, "sites": [["La", "4e", 0.2559, 0.0416, 0.7485], ["Mn", "2a", 0, 0, 0], ["V", "2d", 0.5, 0, 0.5], ["O", "4e", 0.1749, 0.0207, 0.2598], ["O", "4e", 0.2614, 0.6969, 0.0438], ["O", "4e", 0.3537, 0.2248, 0.0466]], "relaxed_in": "r²SCAN+U (U = 1.7 eV on Mn and 1 eV on V)", "starting_structure": "a calculated one from the Materials Project"}, "ground_state": {"method": "r²SCAN+U", "program": "dft", "energy_above_hull_meV_per_atom": 0, "magnetic_order": "ferromagnetic", "kind_of_order_is_decided_in_this_method": false}, "notes_on_the_results": {"notes": ["The gap of these bands, 0.71 eV, is well under HSE06's, 1.71, but HSE06 can overstate the gaps of such compounds, so either may be the nearer.", "The remaining notes are on the crystal's structure and ground state.", "The magnetic order is undecided, since the lowest states are too close to rank with confidence.", "The gap depends on the order: in r²SCAN+U and on the same k-points, another state, with opposed spins and no net moment, has a gap that is 0.09 eV wider."]}, "run_times": {"this_property": ["r²SCAN+U single point with band energies, 6 runs (20 atoms, 150 k-points, spin-polarised): from 63 s (bands at 67 k-points) to 2.8 min (bands at 320 k-points) on 16 vCPUs, summing to 12 min.", "BoltzTraP2, band interpolation and Boltzmann transport (20 atoms, 9 bands, 732 irreducible k-points): 37 s on 4 vCPUs (AMD EPYC).", "Together these used 3.1 vCPU-hours."]}}